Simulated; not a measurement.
{"formula": "YbFe2", "space_group": "P6_3/mmc", "property": "relaxed structure and formation energy", "method": {"name": "r²SCAN", "program": "our DFT code", "known_error": "On magnetic metals in our tests, it missed measured formation enthalpies by 0.08 eV per atom and volumes by 2% on average. Its competing phases and elements may have used any of our builds. Put on one zero, their energies agreed within 0.13 meV per atom in nine of ten, but about one magnetic run in fifty ended in another state."}, "notes": ["A learned potential took the relaxation's first steps, and DFT finished it. No distortion of lower symmetry was looked for, except any that an order of spins or orbitals brings, so the crystal may be unstable against one.", "The values with spin–orbit coupling rest on a further run, with no atom moved and the spins started along c. All the others leave it out. In our tests on six compounds, our DFT code and VASP differed by 0.01 eV per atom on average in the coupling's effect on the formation energy.", "The hull is built from a list of measured and predicted phases of these elements, in the same method. Most of those were relaxed by a learned potential and then loosely by DFT, which in a few left the potential's cell as it was.", "In our tests the cohesive energies of 22 transition metals missed by 0.4 eV per atom on average, and a compound carries its elements' errors in proportion.", "The states at the Fermi level are averaged over about 0.1 eV.", "A label such as Fe1 counts that element's sites, in the structure's order.", "r²SCAN binds trivalent Yb too weakly, by about 0.6 eV for each Yb atom beyond its usual error, and divalent YbCl₂ by 0.4, in our tests against measurement. It also puts Yb's filled 4f levels too high, which narrows the gap of a compound of divalent Yb or closes it. r²SCAN puts the magnetic metals Cr, Fe and Co too low in energy beside many of their compounds, so one that has been made can seem unstable, most of all where that element is among its competing phases. In our tests, the formation energies of CoSb, Co₂P, Zr₂Co, HfCo₂, FeGe, FeSi and Cr₃Si lay about 0.1 to 0.2 eV per atom above measured ones, but those of Pt's alloys with Cr or Fe (CrPt₃, FePt, FePt₃ and Fe₃Pt) lay about as far below.", "r²SCAN can give a metal moments that are too large, or that the real one lacks, and can choose the wrong order."], "caution": "Some of these results are doubtful; see the notes after them.", "structure": {"cell": {"a": 5.239, "c": 8.504}, "sites": [["Yb", "4f", "1/3", "2/3", 0.0613], ["Fe", "2a", 0, 0, 0], ["Fe", "6h", 0.8462, 0.6924, 0.25]], "relaxed_in": "r²SCAN", "before_relaxation": {"source": "a calculated one from the Materials Project", "space_group": "P6_3/mmc", "cell": {"a": 5.07, "c": 8.28}, "sites": [["Yb", "4f", "1/3", "2/3", 0.0642], ["Fe", "2a", 0, 0, 0], ["Fe", "6h", 0.8357, 0.6714, 0.25]]}}, "values": {"formation_energy_eV_per_atom": 0.118, "energy_above_hull_meV_per_atom": 126, "cohesive_energy_eV_per_atom": 3.67, "band_gap_eV": 0.0, "states_at_fermi_level_per_eV_per_atom": 1.09, "unenhanced_sommerfeld_coefficient_mJ_per_K2_per_mol_of_atoms": 2.57, "density_g_per_cm3": 9.36, "volume_Å3_per_atom": 16.85, "magnetic_order": "antiferromagnetic", "kind_of_order_is_decided_in_this_method": true, "net_moment_μB_per_formula_unit": 0.0, "formation_energy_with_spin_orbit_eV_per_atom": 0.09, "band_gap_with_spin_orbit_eV": 0.0, "states_at_fermi_level_with_spin_orbit_per_eV_per_atom": 1.71, "dimensions_of_bonding": 3, "is_polar": false, "nearest_neighbours_Å": {"Fe–Fe": 2.42, "Yb–Fe": 3.07}, "neighbours": {"Yb": "12 Fe (9 at 3.07 and 3 at 3.11 Å) and 4 Yb (3 at 3.20 and 1 at 3.21 Å)", "Fe1": "6 Fe at 2.54 Å and 6 Yb at 3.07 Å [icosahedron]", "Fe2": "6 Fe (2 at 2.42, 2 at 2.54 and 2 at 2.82 Å) and 6 Yb (4 at 3.07 and 2 at 3.11 Å) [icosahedron]"}, "lowest_mixture_of_other_formulas": [{"formula": "Fe", "share_of_atoms": 0.667}, {"formula": "Yb", "space_group": "Im-3m", "share_of_atoms": 0.333, "formation_energy_eV_per_atom": -0.024, "lies_below_the_elements_reference": true, "structure_is_from": "the Materials Project"}], "energy_above_that_mixture_meV_per_atom": 126}, "notes_on_the_results": {"notes": ["The formation energy is relative to fcc Yb and ferromagnetic bcc Fe.", "Another structure of this formula, one from the Materials Project in space group Fd-3m, lies 40 meV per atom above the crystal.", "The relaxed crystal is itself among the listed phases, one from the Materials Project, and the Materials Project or the COD lists a sample in its space group.", "In its magnetic order, a distortion shifts atoms by up to 0.02 Å, which is averaged out in the structure that is given.", "Spin–orbit coupling's change in the states at the Fermi level is so large that it may come from a sharp peak in the density of states, and is then unreliable."]}, "run_times": {"relaxation_and_ground_state": ["The learned potential PET-OMat, first guess at the structure, which DFT may not use (12 atoms): 9 s on 4 vCPUs (Intel Xeon).", "Our DFT code, r²SCAN single point, 5 runs (12 atoms): from 16 s (320 k-points, light settings) to 50 s (320 k-points, spin-polarised, light settings) on 4 vCPUs (AMD EPYC), summing to 2.4 min.", "Our DFT code, r²SCAN single point, 24 runs (spin-polarised): from 12 s to 3.1 min (both of those: 12 atoms, 320 k-points, light settings) on 16 vCPUs, summing to 15 min.", "Our DFT code, r²SCAN relaxation, 4 runs (spin-polarised): from 23 s (12 atoms, 320 k-points, 7 steps) to 51 s (24 atoms, 90 k-points, 6 steps) on 16 vCPUs (AMD EPYC), summing to 2.6 min.", "Our DFT code, r²SCAN single point (12 atoms, 320 k-points, spin-polarised, light settings): 82 s on 16 vCPUs (AMD EPYC).", "Our DFT code, r²SCAN single point with band energies (24 atoms, 224 k-points, bands at 135 k-points, spin-polarised): 6.5 min on 16 vCPUs (AMD EPYC).", "Our DFT code, r²SCAN single point with density of states (24 atoms, 54 k-points, 432-point k-mesh for the density of states, spin-polarised): 38 s on 16 vCPUs (AMD EPYC).", "Our DFT code, r²SCAN+SOC single point with density of states (24 atoms, 54 k-points, 432-point k-mesh for the density of states): 3.5 min on 16 vCPUs (AMD EPYC).", "Together these used 8.2 vCPU-hours."]}}